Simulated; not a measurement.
{"formula": "Tl4CrI6", "space_group": "P4/mnc", "property": "band gap", "method": {"name": "HSE06, without phonons or spin–orbit coupling, but for the values that name the coupling", "program": "dft", "known_error": "In our tests on 44 magnetic insulators of 3d metals, HSE06 missed the measured gap, mostly an edge of absorption, by 0.7 eV on average, and was usually too wide."}, "notes": ["The least direct gap is taken within one spin.", "HSE06's band edges were sought on its k-mesh, at points where the ground state's bands lie at or near their edges, and where its own levels pointed to a narrower gap. So a place that symmetry doesn't fix is usually taken from those bands, and is only rough.", "That is with the moments along c, and is only an estimate, since a magnet's band edges may be other states in the two methods.", "Coordinates of k are in the reciprocal axes of the conventional cell.", "The remaining notes are on the crystal's structure and ground state.", "A measured crystal that otherwise matches it is reported with a distortion to a lower symmetry, which the calculated one lacks.", "r²SCAN+U+rVV10 can choose the wrong magnetic order, or give one to a crystal that really has none."], "caution": "The crystal's structure or ground state is in some doubt; see the notes after the results.", "structure": {"cell": {"a": 9.053, "c": 9.65}, "sites": [["Tl", "8g", 0.1427, 0.6427, 0.25], ["Cr", "2a", 0, 0, 0], ["I", "4e", 0, 0, 0.2839], ["I", "8h", 0.142, 0.3033, 0]], "relaxed_in": "r²SCAN+U+rVV10 (U = 1 eV on Cr)", "starting_structure": "a calculated one from the Materials Project"}, "values": {"band_gap_eV": 2.0, "gap_type": "indirect", "valence_top_at": "near k = (0.16, 0.16, 0)", "conduction_bottom_at": "Γ", "least_direct_gap_eV": 2.04, "least_direct_gap_at": "Γ", "band_gap_with_spin_orbit_eV": 1.95, "sizes_of_the_largest_moments_within_atomic_spheres_μB": {"Cr": 3.7}}, "ground_state": {"method": "r²SCAN+U+rVV10", "program": "dft", "energy_above_hull_meV_per_atom": 0, "band_gap_eV": 0.77, "band_gap_with_spin_orbit_eV": 0.73, "magnetic_order": "ferromagnetic", "kind_of_order_is_decided_in_this_method": false}, "notes_on_the_results": {"notes": ["At their nearest, the two edges' k-points lie 0.15 Å⁻¹ apart.", "Both edges belong to the majority spin.", "The gap with spin–orbit coupling is HSE06's, less the 0.05 eV that the coupling takes from the gap in r²SCAN+U+rVV10 on this structure.", "The coupling changes the ground state's gap by at most a third, and on average narrows its direct gaps by under a third of the least one, so the bands are taken not to be inverted by it.", "The remaining notes are on the crystal's structure and ground state.", "The magnetic order is undecided, since the lowest states are too close to rank with confidence. The spins lie 8.0 Å or more apart and hardly couple, so they would be paramagnetic at all but the lowest temperatures.", "The gap depends on the order: in r²SCAN+U+rVV10 and on the same k-points, another state, with opposed spins and no net moment, has a gap that is 0.09 eV wider.", "The ground state's band edges weren't searched for again with spin–orbit coupling, so its gap with that may be too wide."]}, "run_times": {"this_property": ["HSE06 single point with band energies (22 atoms, 8 k-points, bands at 5 k-points, spin-polarised): 93 s on 32 vCPUs (Intel Xeon)."]}}